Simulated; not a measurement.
{"formula": "SrSnSiS4", "space_group": "P2_1/m", "property": "refractive index and optical absorption", "method": {"name": "r²SCAN by independent particles, moved to HSE06's gap, without excitons, local fields, phonons or spin–orbit coupling", "program": "dft", "known_error": "In our tests on 54 crystals with direct gaps over 1.2 eV, it missed the refractive index measured below the gap by 3% on average, while Abbe numbers were about a quarter too high, and absorption near the edge was often only half the measured."}, "notes": ["The onsets share the error of HSE06's gap. In our tests on 150 semiconductors to which it gave 1 to 4 eV, HSE06 missed the measured gap by 0.3 eV on average, and was up to about 1 eV too narrow in ionic ones.", "The remaining notes are on the crystal's structure and ground state.", "The gap in r²SCAN is typically 20 to 30% too narrow, by our tests."], "values": {"refractive_index_at_long_wavelengths": 2.46, "electronic_permittivity": 6.04, "refractive_index_at_589_nm": 2.62, "refractive_index_at_589_nm_by_polarisation": {"perpendicular to the bc plane": 2.54, "along c": 2.65, "along b": 2.66}, "birefringence_at_long_wavelengths": 0.099, "birefringence_at_589_nm": 0.12, "abbe_number": 12, "onset_of_direct_absorption_at_1_per_μm_eV": 3.27, "onset_above_band_gap_eV": 0.52, "onset_of_direct_absorption_at_10_per_μm_eV": 3.55, "direct_absorption_at_589_nm_per_μm": 0, "efficiency_of_an_ideal_solar_cell_0.5_μm_thick_by_direct_absorption_percent": 2.3}, "structure": {"cell": {"a": 6.546, "b": 6.534, "c": 8.404, "beta": 107.64}, "sites": [["Sr", "2e", 0.2242, 0.25, 0.0427], ["Sn", "2e", 0.2343, 0.25, 0.5496], ["Si", "2e", 0.7807, 0.25, 0.2152], ["S", "2e", 0.5725, 0.25, 0.3601], ["S", "2e", 0.6455, 0.25, 0.9542], ["S", "4f", -0.0033, -0.0004, 0.7177]], "relaxed_in": "r²SCAN", "starting_structure": "a calculated one from the Alexandria database"}, "ground_state": {"method": "r²SCAN", "program": "dft", "energy_above_hull_meV_per_atom": 44, "magnetic_order": "none"}, "notes_on_the_results": {"notes": ["Every transition is moved up by 0.52 eV, which makes the least direct gap 3.01 eV, as in HSE06. The band gap in HSE06 is 2.75 eV, and without phonons nothing is absorbed between the two.", "The transition across r²SCAN's least direct gap, at Γ, is forbidden or nearly so: its Kane energy 2|p|²/m is under 0.01 eV. The first transition at that point whose mean Kane energy is 1 eV or more lies 0.93 eV higher.", "Some polarisation reaches 1 per μm at 3.19 eV, and at 3.43 eV all of them do, a spread of 0.25 eV. The first polarisation lies along b and the last at 21° from c, 90° apart.", "Up to 10 eV, the mean ε₂, smoothed, has peaks of 8.4 at 5.1 eV and 8.9 at 6.4 eV.", "Sunlight (AM1.5G) offers 3.5 mA/cm² above the band gap of 2.75 eV, of which a film 500 nm thick on a mirror, with no reflection at its front, absorbs 1.0 by direct transitions. With only the radiative loss of a perfect absorber with that gap, a film's efficiency would be 2.3%."]}, "run_times": {"this_property": ["HSE06 single point with band energies (14 atoms, 30 k-points, bands at 10 k-points): 26 s on 16 vCPUs (AMD EPYC).", "r²SCAN single point with independent-particle optics, 2 runs (14 atoms, 60 k-points): 18 s (1 k-point for the optics, 35 empty bands) and 4.9 min (73 empty bands) on 4 vCPUs (AMD EPYC).", "Together these used 28 vCPU-minutes."]}}